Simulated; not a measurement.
{"material": "amorphous Si₄₆Al₂₉Zr₂₅ oxide", "family": "silicate glasses and oxynitrides", "design": {"base": "Si", "second": "Al", "second_percent": 29, "third": "Zr", "third_percent": 25, "fourth": null, "fourth_percent": 0, "nitrogen": 0}, "nominal_atomic_percent": {"Al": 10.16, "O": 64.97, "Si": 16.11, "Zr": 8.76}, "method": "One cell of this glass, which learned potentials quenched from the melt and DFT then relaxed. One cell's values scatter about the glass's. Springs kept the hot anions from pairing. So fast a quench leaves more disorder than a real glass has, and the composition may really crystallise or unmix. VASP then calculated the cells in r²SCAN+rVV10 at one k-point, without spin. A cell counts as relaxed if no force is over 0.15 eV/Å. A learned potential proposes how the ions follow a strain or a field, and directions in which it slides are pinned. That can leave one cell's modulus a fifth too high. The moduli are Voigt's averages, an upper bound. Neighbours are counted within 1.32 times the cation's usual distance to its three nearest anions, and their means are over the cations. The mean bond length averages each kind of bond's median. The formation energy is from the elements' crystals and molecules, whose runs had their own cutoff and k-meshes, with no correction. The electrons' responses are plain r²SCAN's. The spectrum is of independent electrons on a finer mesh, with the empty bands raised by HSE06's shift. Tauc's line is fitted where α is 30,000 to 200,000 per cm, and no gap is given where it ends well below the cells' lowest transitions. The index is at 633 nm, from ε∞ in a finite field, with that spectrum's dispersion.", "check_against_measurements": {"summary": "Against measurements on dense films and bulk glasses of oxides and oxynitrides, this method's mean error, and its root-mean-square error in a change, were: density 1% low and 5% (45 cases); Young's modulus 18% low and 21% (29 cases); index 1% high and 3% (34 cases); dielectric constant κ 3% low and 37% (76 cases); Tauc gap 13% low and 23% (31 cases, and 1 with no value). Over amorphous materials of all sorts, they were 1% high and 2% for 50 bond lengths, and 1% high and 13% for 53 coordination numbers. No formation energy or thermal conductivity was compared.", "properties": {"density": {"bar": "met", "least_change_taken_as_resolved": "12%"}, "Young's modulus": {"bar": "missed, with an error in a change of 21% (23% among films), against a bar of 11% and 64% for predicting no change", "least_change_taken_as_resolved": "26%"}, "refractive index": {"bar": "missed, with an error in a change of 4.1% among films, against a bar of 3.5% and 19% for predicting no change", "least_change_taken_as_resolved": "7%"}, "dielectric constant κ": {"bar": "missed, with an error in a change of 37% (45% among films), against a bar of 15% and 90% for predicting no change", "least_change_taken_as_resolved": "57%"}, "Tauc gap": {"bar": "missed, with an error in a change of 23%, against a bar of 9% and 39% for predicting no change", "least_change_taken_as_resolved": "26%"}, "mean bond length": {"bar": "missed, with an error in a change of 2.7% among films, against a bar of 2% and 22% for predicting no change", "least_change_taken_as_resolved": "4%"}, "mean coordination number": {"bar": "missed, with an error in a change of 13% (15% among films), against a bar of 10% and 69% for predicting no change", "least_change_taken_as_resolved": "17%"}}}, "atoms_in_the_cell": {"Al": 10, "O": 63, "Si": 16, "Zr": 8}, "density_g_per_cm3": 3.161, "youngs_modulus_gpa": 90.161, "mean_coordination": 4.529, "mean_bond_length_angstrom": 1.809, "formation_energy_ev_per_atom": -3.158, "bulk_modulus_gpa": 58.633, "shear_modulus_gpa": 36.246, "failures": [], "structure_from_the_learned_potential": {"cubic_cell_side_angstrom": 10.931, "positions_angstrom": {"Al": [[3.996, 8.824, 2.271], [9.09, 10.431, 6.79], [1.214, 9.448, 0.556], [2.669, 6.681, 0.77], [5.635, 0.174, 9.174], [6.901, 10.342, 1.133], [6.108, 8.955, 6.867], [9.596, 2.242, 6.96], [0.494, 7.88, 9.413], [2.882, 4.176, 4.35]], "O": [[8.238, 10.407, 2.597], [1.935, 3.494, 2.989], [8.014, 9.035, 6.483], [9.167, 10.519, 8.49], [5.65, 7.756, 8.201], [3.05, 2.003, 0.872], [0.039, 9.508, 10.032], [2.56, 5.81, 4.785], [9.54, 6.827, 1.095], [2.437, 3.214, 5.771], [4.218, 7.697, 0.897], [0.712, 3.274, 0.776], [5.161, 1.864, 2.784], [3.832, 7.929, 3.694], [1.797, 1.991, 9.514], [6.772, 3.731, 2.329], [1.956, 0.338, 6.632], [3.242, 5.219, 0.043], [1.285, 7.89, 7.911], [6.535, 3.806, 8.424], [1.455, 6.185, 1.912], [9.822, 4.786, 10.683], [9.312, 3.603, 5.97], [3.907, 7.542, 6.333], [3.21, 0.397, 3.623], [10.174, 1.058, 10.575], [4.534, 4.206, 3.805], [6.133, 8.271, 5.247], [7.491, 6.502, 10.344], [6.537, 2.784, 4.816], [0.812, 10.533, 4.259], [7.029, 8.439, 1.31], [5.049, 5.276, 7.0], [4.132, 0.975, 9.477], [8.104, 1.064, 6.643], [2.276, 10.625, 10.796], [3.506, 6.398, 8.767], [1.01, 1.08, 2.211], [10.31, 0.752, 6.101], [5.175, 10.212, 2.194], [1.313, 4.741, 9.207], [8.647, 10.097, 0.194], [6.004, 9.86, 10.418], [5.569, 0.105, 4.721], [6.882, 1.356, 9.197], [2.288, 9.507, 2.131], [9.907, 7.054, 9.383], [9.018, 2.843, 8.675], [7.282, 1.193, 1.13], [0.337, 2.603, 7.662], [9.969, 5.143, 3.398], [5.699, 10.515, 7.493], [9.16, 2.65, 1.891], [10.683, 6.647, 6.154], [3.71, 3.814, 8.694], [7.838, 6.355, 5.725], [10.756, 9.393, 6.383], [7.514, 3.427, 10.787], [4.765, 2.451, 6.998], [1.624, 7.814, 10.802], [10.713, 9.697, 1.736], [8.699, 8.047, 3.997], [1.727, 8.213, 5.279]], "Si": [[3.05, 7.308, 4.937], [5.73, 3.232, 3.489], [1.791, 2.523, 1.742], [7.687, 7.883, 5.258], [9.106, 6.266, 10.508], [7.616, 2.783, 1.333], [5.076, 3.851, 7.759], [4.519, 6.714, 7.545], [7.493, 2.813, 9.294], [4.813, 0.426, 3.35], [0.671, 10.745, 5.846], [2.844, 1.116, 10.418], [1.81, 10.793, 3.045], [0.657, 7.912, 6.453], [9.708, 10.527, 9.943], [2.878, 5.03, 9.437]], "Zr": [[10.852, 5.056, 1.715], [2.343, 2.186, 7.355], [0.043, 3.179, 9.641], [9.012, 8.563, 2.123], [9.48, 5.349, 5.286], [9.555, 0.679, 1.622], [6.242, 1.322, 6.118], [6.017, 7.822, 10.638]]}}, "structure_relaxed_by_dft": {"cubic_cell_side_angstrom": 10.887, "positions_angstrom": {"Al": [[3.995, 8.79, 2.251], [9.053, 10.377, 6.761], [1.212, 9.394, 0.559], [2.646, 6.625, 0.799], [5.605, 0.164, 9.128], [6.883, 10.301, 1.129], [6.042, 8.914, 6.814], [9.57, 2.215, 6.924], [0.502, 7.849, 9.367], [2.871, 4.176, 4.364]], "O": [[8.211, 10.357, 2.606], [1.956, 3.464, 3.01], [7.959, 9.0, 6.469], [9.138, 10.493, 8.458], [5.644, 7.73, 8.178], [3.061, 1.995, 0.872], [0.051, 9.471, 9.994], [2.568, 5.809, 4.819], [9.496, 6.809, 1.046], [2.414, 3.213, 5.774], [4.192, 7.652, 0.89], [0.728, 3.285, 0.772], [5.137, 1.873, 2.782], [3.84, 7.914, 3.686], [1.784, 1.968, 9.488], [6.746, 3.748, 2.317], [1.966, 0.314, 6.604], [3.218, 5.159, 0.075], [1.317, 7.863, 7.876], [6.514, 3.799, 8.338], [1.424, 6.136, 1.937], [9.765, 4.764, 10.596], [9.317, 3.562, 5.908], [3.897, 7.581, 6.34], [3.195, 0.389, 3.604], [10.144, 1.07, 10.549], [4.528, 4.21, 3.835], [6.106, 8.229, 5.195], [7.442, 6.46, 10.266], [6.545, 2.771, 4.798], [0.789, 10.487, 4.227], [7.015, 8.398, 1.292], [4.989, 5.272, 6.948], [4.107, 0.973, 9.408], [8.079, 1.058, 6.619], [2.292, 10.561, 10.765], [3.502, 6.373, 8.769], [1.006, 1.085, 2.193], [10.271, 0.742, 6.056], [5.164, 10.179, 2.17], [1.304, 4.718, 9.149], [8.617, 10.071, 0.205], [5.979, 9.828, 10.379], [5.555, 0.089, 4.702], [6.839, 1.352, 9.145], [2.284, 9.448, 2.121], [9.859, 7.049, 9.295], [8.975, 2.825, 8.623], [7.279, 1.2, 1.149], [0.335, 2.546, 7.644], [9.836, 5.154, 3.357], [5.65, 10.471, 7.453], [9.148, 2.699, 1.845], [10.659, 6.605, 6.128], [3.709, 3.787, 8.677], [7.788, 6.318, 5.786], [10.699, 9.343, 6.364], [7.444, 3.43, 10.724], [4.726, 2.442, 6.939], [1.601, 7.749, 10.773], [10.679, 9.664, 1.731], [8.688, 7.971, 4.011], [1.722, 8.212, 5.248]], "Si": [[3.054, 7.311, 4.932], [5.719, 3.238, 3.485], [1.802, 2.528, 1.741], [7.657, 7.832, 5.261], [9.059, 6.248, 10.416], [7.589, 2.801, 1.317], [5.042, 3.841, 7.699], [4.493, 6.705, 7.533], [7.453, 2.809, 9.233], [4.798, 0.428, 3.334], [0.675, 10.686, 5.817], [2.841, 1.102, 10.382], [1.794, 10.742, 3.02], [0.663, 7.878, 6.428], [9.679, 10.496, 9.911], [2.863, 4.996, 9.417]], "Zr": [[10.755, 5.036, 1.693], [2.351, 2.157, 7.347], [0.027, 3.152, 9.603], [8.983, 8.513, 2.136], [9.422, 5.329, 5.265], [9.529, 0.7, 1.645], [6.22, 1.312, 6.096], [5.978, 7.779, 10.583]]}}, "run_times": ["melt and quench on the learned potential PET-MAD-S 1.6 (with VASP's single points, to correct its pressure), 6 runs (97 to 100 atoms): 5,548 to 5,999 s each on 4 vCPUs (AMD EPYC).", "r²SCAN+rVV10 relaxation in VASP, 6 runs (97 to 100 atoms): 183 to 975 s each on 16 vCPUs (AMD EPYC, Intel Xeon).", "r²SCAN response to a field in VASP, 4 runs (97 to 100 atoms): 642 to 4,913 s each on 16 vCPUs (AMD EPYC, Intel Xeon).", "r²SCAN+rVV10 force constants in VASP, 4 runs (97 to 100 atoms): 463 to 1,897 s each on 16 vCPUs (AMD EPYC, Intel Xeon).", "r²SCAN+rVV10 elastic constants in VASP, 6 runs (97 to 100 atoms): 633 to 1,080 s each on 16 vCPUs (AMD EPYC, Intel Xeon).", "HSE06 levels in VASP, 4 runs (97 to 100 atoms): 118 to 260 s each on 16 vCPUs (AMD EPYC, Intel Xeon).", "r²SCAN optical spectrum in VASP, 4 runs (97 to 100 atoms): 550 to 1,197 s each on 16 vCPUs (AMD EPYC)."]}